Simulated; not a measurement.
{"formula": "Ca2LaZn2Ge2", "space_group": "R-3m", "property": "optical response and colour of a metal", "method": {"name": "r²SCAN+rVV10", "program": "dft", "known_error": "In our tests on 21 metals, its reflectance near 633 nm missed the measured one by 4 percentage points in the median, but by 19 to 28 in copper, TiN and AuAl₂, and in an earlier test by 38 in VN."}, "notes": ["The spectrum is that of independent particles, without local fields or spin–orbit coupling. The free electrons' damping isn't calculated, but taken as 0.1 eV. The transitions between bands are smeared by 0.1 eV, and their lifetimes, which would smooth peaks and dips, are left out.", "A reflectance is a flat surface's at normal incidence, and the colour is that of its mirror reflection in daylight. They and ε are means over polarisations. The film is free-standing and has that mean ε, and the sunlight is AM1.5G. The sphere is far smaller than the wavelength, and a value for a range is a mean over photon energy. The dip is the lowest clear local minimum from 390 to 750 nm, and its place is only rough.", "Local fields would change ε most for light polarised perpendicular to its layers. r²SCAN+rVV10 misplaces the f levels of La, so the transitions from or to them are unreliable.", "The lowest plasmon is taken as the first energy at which ε₁ rises through zero with an ε₂ under 2, or under 5 if that zero is sharp. The strongest peak of energy loss can lie far higher. Over 8 eV ε₁ often grazes zero, so the plasmon can be many eV wide, and another zero could have counted. Its energy hasn't been tested against measurement."], "structure": {"cell": {"a": 4.216, "c": 35.512}, "sites": [["Ca", "6c", 0, 0, 0.1193], ["La", "3a", 0, 0, 0], ["Zn", "6c", 0, 0, 0.3939], ["Ge", "6c", 0, 0, 0.2718]], "relaxed_in": "r²SCAN+rVV10", "starting_structure": "a calculated one from the Alexandria database"}, "values": {"unscreened_plasma_energy_of_free_electrons_eV": 2.4, "least_unscreened_plasma_energy_over_polarisations_eV": 1.86, "polarisation_of_plasmon_and_onset": "across c", "lowest_plasmon_eV": 12.44, "interband_onset_eV": null, "reflectance_percent": {"450 nm": 42, "550 nm": 47, "633 nm": 49, "650 nm": 50}, "permittivity_at_633_nm": {"ε1": 2.3, "ε2": 17}, "dip_in_reflectance": {"wavelength_nm": 470, "reflectance_percent": 40}, "interband_ε2": {"0.5 eV": 28, "0.75 eV": 29, "1 eV": 19, "1.25 eV": 14, "1.5 eV": 15, "2 eV": 16, "3 eV": 9.1, "5 eV": 7.4}, "colour_CIELAB": {"L*": 74, "a*": 1, "b*": 5, "C*": 5}, "sunlight_absorbed_by_an_opaque_piece_percent": 53, "daylight_through_a_10_nm_film_percent": 31, "width_of_hyperbolic_range_eV": 0.0, "absorption_of_a_small_sphere_in_water_um2_per_um3": {"400 to 700 nm": 19, "700 to 1350 nm": 6.6}, "mean_interband_ε2_from_800_to_2500_nm": 21}, "ground_state": {"method": "r²SCAN+rVV10", "program": "dft", "energy_above_hull_meV_per_atom": 93, "magnetic_order": "none"}, "notes_on_the_results": {"notes": ["The free electrons' plasma energy is 2.40 eV (2.6 across c and 1.9 along c). The plasmon is given for light polarised across c, where the crystal conducts best. That polarisation's ε₁ first rises through zero at 0.45 eV, but with an ε₂ of 39 that is too damped to count as a plasmon. The lowest zero that is sharp, or has little loss, is the plasmon at 12.44 eV.", "Up to 8 eV, the mean ε₂ of the transitions between bands has local peaks of 30 at 0.6 eV, 19 at 1.8 eV and 7.9 at 5.2 eV. For light polarised across c, the ε₂ of the transitions between bands is already over 1 at 0.3 eV, the lowest energy that is looked at, so no onset is given. A clear window, in which it stays under 1 just above the plasmon, is looked for only where the plasmon lies under 5 eV.", "At 633 nm, by axis, ε is 3.9 + 20i across c and −0.89 + 11i along c. Depending on the polarisation, it reflects 51% across c and 45% along c, a contrast of 6 points.", "The absorption of a small sphere of it in water has no strong, clear peak between 0.5 and 5 eV, but rises to 61 μm² per μm³ by 5 eV. The sphere's plasmon needs ε₁ near −3.5 and a small ε₂.", "From 3.45 eV to 5.23 eV, ε₁ is negative for one polarisation and positive for another, and that is the widest of several such stretches. But to count as hyperbolic it has to be larger in size than ε₂ in both, and no such range is 0.05 eV wide. Within that stretch it comes nearest at 4.02 eV, where ε is −2.2 + 7.6i across c and 2.2 + 7.3i along c."]}, "run_times": {"this_property": ["r²SCAN+rVV10 single point with independent-particle optics (7 atoms, 432 k-points, 115 bands, k·p interpolation between the k-points): 1.7 min on 4 vCPUs (Intel Xeon)."]}}